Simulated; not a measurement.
{"material": "amorphous SiO₂/largely crystalline HfO₂ with an oxide layer of 75% Li and 25% Pr", "family": "dipole layers between amorphous silica and largely crystalline hafnia", "design": {"dopant": "Pr", "codopant": "Li", "share": 75}, "added_cations_1e14_per_cm2": {"Li": 5.44, "Pr": 1.81}, "method": "Learned potentials made this structure. NEP89 quenched the two films, and PET-MAD relaxed them, and then, with every mass set to 25 u, melted the middle of the stack at 5000 K, held it at 3200 K for 4.5 ps, cooled it to 1400 K in 9 ps and then to 100 K, and relaxed it. r²SCAN in our DFT code at 500 eV (PAW, Γ point, dipole correction) then relaxed it for up to 12 steps, towards 0.12 eV/Å. Atoms tagged 0 stayed where the potentials put them, and those tagged 2 moved as one body. The undoped stacks' and crystalline oxides' values were calculated beforehand in our DFT code, with the same PAW files. A threshold shift is the vacuum step of a blank, which is the same stack with a layer of HfO₂, less this stack's. The learned potential is poor for open 4f shells, so it melted La in place of Pr, and only the DFT relaxation tells the two apart. There Pr is trivalent, with its 4f electrons held in the core, so their levels are left out of the gap.", "check_against_measurements": "This method missed its check: for six elements, differences between mean shifts were 0.32 V off, where 0.25 was allowed and predicting no change gives 0.44. That supports a large change's direction, and not its size. The other quantities are unchecked. No measured shift was compared for Li. No measured shift was compared for Pr.", "limits": "There is no silicon channel, gate metal or fixed charge, and the layer was put at the interface by hand. The potentials have no explicit long-range electrostatics. PET-MAD's energies favour large dipoles more than r²SCAN's do, so it probably exaggerates differences between layers. The slab's free faces can set its gap. The melt's height is fixed by an assumed volume for each oxide, which the added thickness mostly repeats.", "note": "This is one small glass. Its step scatters from glass to glass by 0.6 to 1.2 V, depending on the layer, so only the mean of many is a prediction. A state's shares are as our DFT code divides it among the atoms, and another division would give other shares.", "caution": "Some of these results are doubtful; see the notes after them.", "zero_of_the_shifts": "The blank only adds HfO₂ to HfO₂, which should shift nothing, yet its vacuum step lies 0.26 ± 0.05 V from that of the stack with no layer, for an unknown cause. So the zero of these shifts is unsure by about that much, and those from the blank were mostly more negative than the measured ones.", "threshold_shift_of_all_cells_V": {"mean": -0.906, "standard_error": 0.068, "cells": 128, "mean_from_the_stack_with_no_layer": -0.641}, "r2SCAN": {"vacuum_step_hafnia_less_silica_eV": -1.296, "slab_gap_eV": 4.142, "highest_filled_state_shares": {"O": 0.94, "Si": 0.01, "Hf": 0.02, "Li": 0.02, "Pr": 0.02}, "lowest_empty_state_shares": {"O": 0.39, "Si": 0.0, "Hf": 0.61, "Li": 0.0, "Pr": 0.0}, "threshold_shift_V": 0.006, "largest_force_left_eV_per_angstrom": 0.036, "dopants": {"Li": {"effective_coordination_number": 2.83, "oxygen_bond_angstrom": 1.925, "share_of_its_oxygens_on_Si": 0.79, "share_of_its_oxygens_on_Hf": 0.43}, "Pr": {"effective_coordination_number": 5.09, "oxygen_bond_angstrom": 2.407, "share_of_its_oxygens_on_Si": 0.6, "share_of_its_oxygens_on_Hf": 0.5}}, "Si_O_Si_bridges": 42, "oxygens_on_one_Si": 12, "O_O_bonds": 0}, "structure_from_the_learned_potentials": {"cell_angstrom": [10.5, 10.5, 28.0], "elements": "O O O Si O Si Si Si Si O O O Si O O Si O O Si O Si O O Si O Si O Si O Si O O O O O Si O O Si O Si O O O O O O Si O O O O O O O Si O Si Si Si Si O Si O O O O O Si O O O O Hf O Hf Hf O O O O O O O O O Hf Hf O O O Hf O Hf O O O O Hf O Hf O O O Hf O Hf Hf O O O O Hf Hf Hf O Hf Hf O Hf O O O Hf Hf Hf O O O Hf O Hf O O O O O O O O Hf O O O Li Pr Pr O Li Li Li O O Li O O Li O", "tags": "10100111100101111100001100001000111111010101001000010001111010110101010022122122122221112121112222212211211121221221111211112212122111212111122211111111111111", "positions_angstrom": [[2.288, 4.684, 10.609], [8.64, 5.703, 7.587], [7.956, 7.812, 9.823], [5.654, 4.928, 6.777], [6.681, 10.021, 8.887], [6.032, 1.032, 9.232], [2.174, 4.056, 12.187], [4.109, 10.128, 14.387], [1.35, 4.656, 9.292], [6.353, 4.644, 8.224], [8.553, 8.902, 7.469], [1.072, 2.752, 12.155], [1.719, 0.686, 8.568], [9.492, 1.566, 10.998], [4.871, 7.152, 13.165], [10.431, 9.284, 10.844], [4.784, 0.95, 10.195], [0.772, 10.463, 11.599], [2.967, 1.622, 5.999], [2.766, 3.223, 5.688], [8.082, 9.222, 8.966], [2.188, 3.916, 8.057], [9.44, 8.533, 11.918], [0.585, 1.556, 11.195], [8.873, 7.211, 5.44], [7.969, 4.474, 8.434], [9.904, 9.843, 5.428], [2.728, 4.519, 6.642], [1.656, 5.244, 13.145], [0.227, 0.651, 5.969], [0.451, 7.987, 6.81], [4.494, 1.259, 5.506], [8.561, 3.577, 12.038], [9.419, 9.855, 9.691], [7.991, 4.732, 9.978], [2.493, 8.311, 9.493], [1.366, 1.701, 9.773], [6.605, 5.307, 13.962], [8.563, 2.838, 6.046], [7.985, 1.141, 15.063], [8.208, 5.837, 6.016], [7.148, 2.002, 10.045], [2.876, 1.287, 7.593], [7.276, 1.304, 12.56], [8.455, 3.114, 7.66], [5.592, 3.574, 5.912], [3.569, 3.352, 12.49], [9.53, 8.482, 6.256], [0.432, 0.506, 7.585], [6.58, 5.996, 5.969], [1.726, 0.815, 5.307], [2.421, 9.901, 9.199], [4.114, 5.325, 6.903], [0.811, 6.047, 8.596], [7.326, 1.817, 5.631], [8.454, 7.366, 11.318], [9.431, 6.058, 11.571], [6.691, 1.227, 14.096], [6.404, 6.887, 13.574], [1.43, 6.865, 7.344], [8.043, 2.086, 11.41], [1.761, 5.754, 6.193], [9.255, 4.59, 10.94], [10.439, 4.079, 9.953], [8.563, 4.352, 5.36], [7.301, 7.808, 14.524], [5.712, 1.647, 7.744], [3.593, 8.008, 10.598], [5.797, 2.002, 6.174], [0.998, 8.17, 10.279], [2.737, 7.598, 7.974], [9.898, 2.016, 5.665], [8.24, 3.064, 20.88], [9.714, 10.063, 22.264], [5.804, 2.572, 14.338], [9.716, 3.063, 22.264], [1.877, 8.313, 21.161], [6.418, 8.281, 18.988], [0.51, 4.811, 22.632], [2.99, 6.563, 20.877], [7.054, 7.091, 12.035], [5.711, 6.565, 20.683], [8.569, 1.315, 22.693], [3.318, 4.813, 22.691], [8.238, 6.566, 20.881], [4.441, 4.728, 18.804], [5.732, 3.092, 18.522], [5.563, 4.288, 15.386], [0.509, 8.314, 22.635], [7.224, 3.18, 16.93], [5.71, 10.064, 20.683], [0.288, 10.232, 18.418], [9.098, 6.92, 17.672], [0.321, 6.381, 18.542], [0.463, 3.063, 20.676], [5.758, 1.313, 22.64], [2.992, 3.064, 20.876], [8.569, 8.316, 22.693], [4.464, 3.062, 22.267], [3.803, 5.126, 15.414], [7.127, 1.315, 21.168], [3.317, 1.314, 22.69], [3.74, 9.723, 17.739], [6.473, 10.353, 16.91], [7.129, 4.814, 21.167], [6.338, 5.759, 16.728], [5.589, 6.464, 18.531], [5.513, 10.117, 18.56], [0.461, 10.062, 20.678], [6.996, 4.871, 19.052], [0.461, 6.564, 20.678], [8.57, 4.816, 22.692], [8.005, 1.049, 17.071], [7.125, 8.315, 21.17], [1.879, 4.812, 21.161], [1.179, 8.302, 18.716], [3.084, 4.857, 17.287], [3.071, 1.223, 17.212], [1.696, 4.818, 19.078], [4.461, 10.063, 22.268], [1.477, 6.2, 16.919], [6.982, 1.338, 18.997], [3.828, 6.939, 17.646], [8.263, 5.072, 17.1], [1.878, 1.314, 21.16], [9.714, 6.564, 22.264], [1.681, 1.254, 19.022], [5.758, 4.813, 22.637], [4.5, 3.137, 16.846], [4.462, 6.562, 22.267], [5.713, 3.063, 20.682], [2.479, 8.288, 16.718], [1.905, 3.052, 17.075], [3.734, 8.746, 15.201], [3.316, 8.313, 22.689], [1.488, 10.249, 16.859], [0.509, 1.314, 22.632], [9.188, 9.815, 17.284], [9.766, 4.519, 18.323], [4.448, 1.456, 18.692], [0.576, 3.029, 18.584], [2.989, 10.064, 20.877], [8.238, 10.064, 20.88], [5.757, 8.313, 22.642], [8.416, 4.709, 13.817], [9.222, 8.113, 15.584], [2.647, 7.593, 13.188], [1.129, 7.906, 15.089], [4.374, 2.499, 11.098], [3.847, 2.328, 13.975], [3.872, 10.102, 11.134], [9.744, 1.611, 18.141], [5.697, 10.448, 14.137], [5.198, 7.327, 11.252], [3.406, 9.914, 12.956], [9.203, 5.413, 15.403], [0.74, 5.656, 14.993], [3.534, 0.907, 15.257]]}, "structure_after_r2SCAN": {"cell_angstrom": [10.5, 10.5, 28.0], "elements": "O O O Si O Si Si Si Si O O O Si O O Si O O Si O Si O O Si O Si O Si O Si O O O O O Si O O Si O Si O O O O O O Si O O O O O O O Si O Si Si Si Si O Si O O O O O Si O O O O Hf O Hf Hf O O O O O O O O O Hf Hf O O O Hf O Hf O O O O Hf O Hf O O O Hf O Hf Hf O O O O Hf Hf Hf O Hf Hf O Hf O O O Hf Hf Hf O O O Hf O Hf O O O O O O O O Hf O O O Li Pr Pr O Li Li Li O O Li O O Li O", "tags": "10100111100101111100001100001000111111010101001000010001111010110101010022122122122221112121112222212211211121221221111211112212122111212111122211111111111111", "positions_angstrom": [[2.296, 4.64, 10.592], [8.64, 5.703, 7.587], [7.963, 7.79, 9.784], [5.654, 4.928, 6.777], [6.681, 10.021, 8.887], [6.021, 1.021, 9.218], [2.181, 3.97, 12.152], [4.185, 9.872, 14.231], [1.351, 4.648, 9.282], [6.353, 4.644, 8.224], [8.553, 8.902, 7.469], [1.035, 2.718, 12.141], [1.719, 0.686, 8.568], [9.517, 1.604, 10.79], [4.864, 6.899, 13.008], [10.404, 9.252, 10.862], [4.77, 0.925, 10.17], [0.695, 10.458, 11.621], [2.967, 1.622, 5.999], [2.766, 3.223, 5.688], [8.082, 9.222, 8.966], [2.188, 3.916, 8.057], [9.401, 8.477, 11.906], [0.574, 1.534, 11.158], [8.873, 7.211, 5.44], [7.969, 4.474, 8.434], [9.904, 9.843, 5.428], [2.728, 4.519, 6.642], [1.671, 5.165, 13.089], [0.227, 0.651, 5.969], [0.451, 7.987, 6.81], [4.494, 1.259, 5.506], [8.579, 3.495, 11.994], [9.423, 9.828, 9.695], [7.995, 4.72, 9.978], [2.476, 8.293, 9.487], [1.426, 1.691, 9.786], [6.599, 5.049, 13.756], [8.563, 2.838, 6.046], [8.044, 0.852, 14.89], [8.208, 5.837, 6.016], [7.12, 2.018, 9.998], [2.876, 1.287, 7.593], [7.408, 1.078, 12.406], [8.455, 3.114, 7.66], [5.592, 3.574, 5.912], [3.562, 3.235, 12.436], [9.53, 8.482, 6.256], [0.432, 0.506, 7.585], [6.58, 5.996, 5.969], [1.726, 0.815, 5.307], [2.39, 9.88, 9.196], [4.114, 5.325, 6.903], [0.811, 6.047, 8.596], [7.326, 1.817, 5.631], [8.456, 7.296, 11.262], [9.472, 6.013, 11.534], [6.761, 0.952, 13.914], [6.393, 6.644, 13.434], [1.43, 6.865, 7.344], [8.073, 2.022, 11.316], [1.761, 5.754, 6.193], [9.27, 4.539, 10.918], [10.441, 4.055, 9.909], [8.563, 4.352, 5.36], [7.28, 7.523, 14.422], [5.712, 1.647, 7.744], [3.591, 7.943, 10.557], [5.797, 2.002, 6.174], [1.002, 8.151, 10.323], [2.737, 7.598, 7.974], [9.898, 2.016, 5.665], [8.303, 2.718, 20.687], [9.776, 9.717, 22.071], [5.852, 2.283, 14.14], [9.778, 2.717, 22.071], [1.939, 7.967, 20.968], [6.483, 7.94, 18.794], [0.572, 4.465, 22.439], [3.052, 6.217, 20.684], [7.052, 6.927, 11.915], [5.773, 6.219, 20.49], [8.631, 0.968, 22.5], [3.38, 4.467, 22.498], [8.301, 6.22, 20.688], [4.509, 4.396, 18.638], [5.813, 2.761, 18.326], [5.585, 4.009, 15.178], [0.572, 7.968, 22.442], [7.326, 2.838, 16.768], [5.772, 9.717, 20.49], [0.362, 9.902, 18.216], [9.142, 6.58, 17.534], [0.383, 6.038, 18.349], [0.526, 2.716, 20.483], [5.82, 0.967, 22.447], [3.054, 2.717, 20.683], [8.632, 7.969, 22.5], [4.526, 2.716, 22.074], [3.828, 4.806, 15.238], [7.19, 0.968, 20.975], [3.379, 0.968, 22.497], [3.811, 9.386, 17.57], [6.529, 10.045, 16.711], [7.191, 4.468, 20.974], [6.379, 5.409, 16.547], [5.64, 6.129, 18.343], [5.587, 9.778, 18.365], [0.523, 9.716, 20.484], [7.069, 4.539, 18.861], [0.524, 6.218, 20.485], [8.633, 4.47, 22.499], [8.077, 0.721, 16.886], [7.188, 7.969, 20.977], [1.941, 4.466, 20.968], [1.244, 7.965, 18.504], [3.145, 4.518, 17.12], [3.141, 0.905, 17.059], [1.762, 4.476, 18.89], [4.523, 9.717, 22.074], [1.526, 5.858, 16.733], [7.058, 0.993, 18.809], [3.887, 6.604, 17.463], [8.316, 4.734, 16.931], [1.94, 0.968, 20.968], [9.777, 6.218, 22.071], [1.751, 0.919, 18.844], [5.821, 4.466, 22.444], [4.584, 2.84, 16.676], [4.524, 6.216, 22.074], [5.776, 2.716, 20.49], [2.546, 7.975, 16.548], [1.977, 2.712, 16.902], [3.781, 8.478, 15.013], [3.379, 7.967, 22.496], [1.572, 9.943, 16.679], [0.572, 0.968, 22.439], [9.274, 9.485, 17.066], [9.844, 4.17, 18.104], [4.528, 1.122, 18.512], [0.64, 2.686, 18.4], [3.051, 9.718, 20.684], [8.3, 9.718, 20.687], [5.82, 7.967, 22.449], [8.416, 4.496, 13.704], [9.262, 7.747, 15.447], [2.662, 7.44, 13.029], [1.164, 7.641, 14.949], [4.367, 2.529, 10.969], [3.867, 2.04, 13.794], [3.919, 10.032, 11.06], [9.82, 1.267, 17.954], [5.773, 10.163, 13.92], [5.205, 7.183, 11.126], [3.416, 9.757, 12.827], [9.235, 5.162, 15.24], [0.839, 5.456, 14.838], [3.657, 0.638, 15.128]]}, "notes_on_the_results": {"known_limit": "Where our DFT code holds a lanthanide's 4f shell in the core, it uses pslibrary's PAW files with an added f projector. That projector was set by agreement with VASP, so a repeat in VASP isn't wholly independent. "}, "run_times": ["melt and quench of 2 cells with the learned potential PET-MAD, 64 runs (158 atoms): 2,025 to 6,160 s each on 4 vCPUs (AMD EPYC, Intel Xeon).", "r²SCAN relaxation in our DFT code, 128 runs (158 atoms): 114 to 981 s each on 16 vCPUs (AMD EPYC, Intel Xeon).", "HSE06 single point in our DFT code, 4 runs (158 atoms): 711 to 928 s each on 16 vCPUs (Intel Xeon)."]}